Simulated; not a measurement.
{"formula": "BaSrCu2Se2F2", "space_group": "P4mm", "property": "orbital make-up of the electronic states", "method": {"name": "r²SCAN, with Löwdin's projections of the states", "program": "our DFT code", "known_error": "In our tests on 61 crystals, our DFT code and VASP agreed within 0.05 eV on a centre and 1 point on a share nine times in ten, but another choice of orbitals often changes a share by 10 to 60% of itself, and typically moves a centre by 0.1 eV, or by 0.3 for an early metal's d and 0.7 for a metal's p."}, "notes": ["Our DFT code projects the states on free atoms' orbitals, made orthogonal by Löwdin's method, and our own script averages over energy, so counts and shares are approximate.", "A shell's centre is the mean energy of the middle 80% of its filled states, over all its element's atoms, and its marks are the means around their 10% and 90% points. Its count includes its share of the bonds, so a formally empty shell has one too.", "What a shell has below the lowest energy that is counted, as in the 2s bands of N, O and F, is left out, so its count can be short.", "Energies are from the valence-band top, and states are counted down to −12 eV, or −17 for Ba 5p. A shell may have gaps between its marks, so its centre is a mean and needn't be a level. Weight in a distant band can pull a mark far out, and the centre too.", "The shares of the highest filled and the lowest empty state are means over any states that are degenerate with them. Those within 0.3 eV can differ, since a flatter band nearby can outweigh that state.", "The empty d shells of Ba and Sr are projected on for the shares, and not for the counts.", "The d shells of Ba and Sr are wide enough to take in part of the neighbours' states, so their weight in the filled states can be too high.", "These states are calculated without spin–orbit coupling, which would split Ba 5p and Se 4p.", "The remaining notes are on the crystal's structure and ground state.", "r²SCAN puts Cu's and Ag's filled d levels too high, so such a compound's gap is typically 0.6 to 1.1 eV too narrow, and can close."], "caution": "Some of these results are doubtful; see the notes after them.", "values": {"filled_shells": {"Ba 5p": {"electrons_per_atom": 5.9, "centre_eV": -13.12, "lower_mark_eV": -13.8, "upper_mark_eV": -11.9}, "Cu 3d": {"electrons_per_atom": 9.8, "centre_eV": -1.96, "lower_mark_eV": -3.6, "upper_mark_eV": -0.8}, "Se 4p": {"electrons_per_atom": 5.1, "centre_eV": -3.46, "lower_mark_eV": -5.3, "upper_mark_eV": -0.7}, "F 2p": {"electrons_per_atom": 5.7, "centre_eV": -5.89, "lower_mark_eV": -6.3, "upper_mark_eV": -5.3}}, "shares_within_0.3_eV_of_the_valence_band_top_percent": {"Cu 3d": 47, "Se 4p": 46, "Ba 5d": 2, "Sr 4d": 2, "the rest": 2}, "shares_within_0.3_eV_of_the_conduction_band_bottom_percent": {"Ba 5d": 26, "Se 4p": 6, "Sr 4d": 4, "Cu 3d": 3, "F 2p": 1, "the rest": 60}, "shares_of_the_highest_filled_state_percent": {"Se 4p": 51, "Cu 3d": 45, "Ba 5d": 1, "Sr 4d": 1, "the rest": 1}, "shares_of_the_lowest_empty_state_percent": {"Se 4p": 9, "Cu 3d": 2, "Sr 4d": 1, "the rest": 88}}, "structure": {"cell": {"a": 4.134, "c": 9.022}, "sites": [["Ba", "1a", 0, 0, 0], ["Sr", "1b", 0.5, 0.5, 0.3323], ["Cu", "2c", 0.5, 0, 0.659], ["Se", "1a", 0, 0, 0.501], ["Se", "1b", 0.5, 0.5, 0.8199], ["F", "2c", 0.5, 0, 0.1803]], "relaxed_in": "r²SCAN", "starting_structure": "a calculated one from the Open Quantum Materials Database"}, "ground_state": {"method": "r²SCAN", "program": "our DFT code", "energy_above_hull_meV_per_atom": 6, "magnetic_order": "none"}, "notes_on_the_results": {"notes": ["The highest energy at which Ba 5p holds most of the states is −12.57 eV, and the next band begins 5.95 eV above that.", "The rest of the states lies in shells that aren't named, such as most elements' outer s, or in no orbital, as between the atoms. At the conduction-band bottom it is so large that the named shells are a poor description. Most metals' empty p shells aren't projected on, so their neighbours' counts and shares take in part of that weight."]}, "run_times": {"this_property": ["Our DFT code, r²SCAN single point with density of states, 2 runs (8 atoms, 108 k-points, 1,176-point k-mesh for the density of states): 16 to 17 s each on 16 vCPUs (AMD EPYC).", "Of these, the runs added for the analysis of the shells (methods run: r²SCAN) used 4.3 vCPU-minutes.", "Of these, the runs added for the analysis of the band edges (methods run: r²SCAN) used 4.5 vCPU-minutes.", "A calculation may also rest on runs that weren't added for it."]}}